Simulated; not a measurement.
{"formula": "Co5FeS8", "space_group": "F-43m", "property": "infrared spectrum", "method": {"name": "r²SCAN+U (U = 2.3 eV on Co and 2.5 eV on Fe), from the harmonic vibrations at Γ and the Born charges, with those charges from Berry phases, and with the electronic permittivity in HSE06", "program": "dft", "known_error": "In our tests of r²SCAN on 200 measured infrared and Raman lines of 41 crystals, half of the frequencies were within 1.6% and nine in ten within 7%, soft ones worst, but no intensity was compared with a measurement; none of those tests was on a magnet or was in r²SCAN+U."}, "notes": ["By symmetry, the optical modes are 3A1 + 3E, seen in Raman spectra alone; 7T2, seen in both Raman and infrared spectra; and 3T1, seen in neither.", "Only a few kinds of bond are examined in naming a mode's motion, so it may also stretch others.", "The magnetic order has less symmetry than the atoms, and the modes are averaged over its domains, so any splitting that it causes is left out.", "The lines are at their harmonic, transverse frequencies. Stability away from Γ wasn't calculated. Intensities are areas, averaged over directions and for a mole of the formula as it's written. A relative one has the largest as 100, and is null where symmetry forbids the line. Only the main shares of the kinetic energy are given.", "The remaining notes are on the crystal's structure and ground state.", "r²SCAN's large moments can open a gap in a chalcogenide or pnictide of Fe, Co or Ni that is really a metal, as FeSe is, though a real gap may also be over twice as wide.", "r²SCAN can choose the wrong magnetic order, or give one to a crystal that really has none."], "caution": "Some of these results are doubtful; see the notes after them.", "values": {"infrared_active_lines": 7, "strongest_line_cm-1": 399, "its_intensity_km_per_mol": 555, "total_intensity_km_per_mol": 1564, "highest_polar_longitudinal_frequency_cm-1": 405, "lines": [{"frequency_cm-1": 146, "symmetry": "T2", "relative_intensity": 11, "raman_active": true, "kinetic_energy": "Fe 55%, Co 25%, S 20%"}, {"frequency_cm-1": 162, "symmetry": "T2", "relative_intensity": 32, "raman_active": true, "kinetic_energy": "Co 65%, S 24%"}, {"frequency_cm-1": 163, "symmetry": "T1", "relative_intensity": null, "raman_active": false, "kinetic_energy": "Co 57%, S 43%"}, {"frequency_cm-1": 262, "symmetry": "E", "relative_intensity": null, "raman_active": true, "kinetic_energy": "Co 77%, S 23%"}, {"frequency_cm-1": 264, "symmetry": "T1", "relative_intensity": null, "raman_active": false, "kinetic_energy": "S 100%"}, {"frequency_cm-1": 276, "symmetry": "T2", "relative_intensity": 25, "raman_active": true, "kinetic_energy": "Co 76%"}, {"frequency_cm-1": 285, "symmetry": "E", "relative_intensity": null, "raman_active": true, "kinetic_energy": "S 100%"}, {"frequency_cm-1": 322, "symmetry": "T2", "relative_intensity": 6, "raman_active": true, "kinetic_energy": "S 92%"}, {"frequency_cm-1": 323, "symmetry": "A1", "relative_intensity": null, "raman_active": true, "kinetic_energy": "Co 99%", "motion": "stretches Co–S"}, {"frequency_cm-1": 335, "symmetry": "E", "relative_intensity": null, "raman_active": true, "kinetic_energy": "S 77%, Co 23%", "motion": "stretches Co–S"}, {"frequency_cm-1": 348, "symmetry": "T1", "relative_intensity": null, "raman_active": false, "kinetic_energy": "S 57%, Co 43%", "motion": "stretches Co–S"}, {"frequency_cm-1": 365, "symmetry": "T2", "relative_intensity": 95, "raman_active": true, "kinetic_energy": "S 56%, Co 44%", "motion": "stretches Co–S"}, {"frequency_cm-1": 377, "symmetry": "T2", "relative_intensity": 12, "raman_active": true, "kinetic_energy": "S 84%", "motion": "stretches Co–S"}, {"frequency_cm-1": 379, "symmetry": "A1", "relative_intensity": null, "raman_active": true, "kinetic_energy": "S 99%"}, {"frequency_cm-1": 399, "symmetry": "T2", "relative_intensity": 100, "raman_active": true, "kinetic_energy": "S 70%, Co 26%", "motion": "stretches Co–S"}, {"frequency_cm-1": 408, "symmetry": "A1", "relative_intensity": null, "raman_active": true, "kinetic_energy": "S 100%"}]}, "structure": {"cell": {"a": 9.485}, "sites": [["Co", "4a", 0, 0, 0], ["Co", "16e", 0.625, 0.625, 0.625], ["Fe", "4c", 0.25, 0.25, 0.25], ["S", "16e", 0.3877, 0.3877, 0.3877], ["S", "16e", 0.863, 0.863, 0.863]], "relaxed_in": "r²SCAN", "starting_structure": "a calculated one from the Alexandria database"}, "ground_state": {"method": "r²SCAN", "program": "dft", "energy_above_hull_meV_per_atom": 11, "magnetic_order": "ferrimagnetic", "kind_of_order_is_decided_in_this_method": false}, "notes_on_the_results": {"notes": ["In r²SCAN the gap is under 0.3 eV, so the crystal was relaxed again in r²SCAN+U, with a U of 2.3 eV on Co and 2.5 eV on Fe. These results are for that crystal, and the structure that is given is the one from which it began. The new cell is 4.1% larger, and its gap on the k-mesh is 0.89 eV. In our tests HSE06's electronic permittivity was 5% below the measured one in MnO, and 7 to 25% below PBEsol+U's in four oxides.", "The second strongest line, at 365 cm⁻¹, is 95% as strong as the strongest, so a small error could make them change places.", "The Born charges, as means over directions and each element's atoms, are 1.13 for Co, 2.54 for Fe and −1.03 for S. A line's dipole needn't follow from the mean Born charges, since their principal values run from 0.51 to 1.96 for Co. A flat surface's strongest phonon polariton, at which the permittivity is −1, lies at 404 cm⁻¹.", "The remaining notes are on the crystal's structure and ground state.", "The magnetic order is undecided, since the states that were compared may fill their orbitals differently.", "A distortion to a lower symmetry strains the crystal by up to 0.3% and shifts atoms by up to 0.01 Å, which is averaged out in the structure that is given."]}, "run_times": {"this_property": ["r²SCAN+U single point, 5 runs (14 atoms, spin-polarised): from 14 s (3×3×3 k-mesh, light settings) to 34 s (6×6×6 k-mesh) on 4 vCPUs (Intel Xeon), summing to 1.8 min.", "r²SCAN+U search for the lowest filling of the orbitals, 2 runs (14 atoms, 16 k-points, spin-polarised, light settings): 18 to 88 s each on 4 vCPUs (Intel Xeon).", "r²SCAN+U relaxation, 2 runs (14 atoms, spin-polarised): 16 s (200 k-points, 2 steps) and 23 s (5×5×5 k-mesh, 6 steps) on 16 vCPUs (Intel Xeon).", "r²SCAN+U single point with band energies, 2 runs (14 atoms, 200 k-points, spin-polarised): 16 s (bands at 32 k-points) and 29 s (bands at 60 k-points) on 16 vCPUs (Intel Xeon).", "r²SCAN+U finite-difference Γ-point phonons with their ground state (14 atoms, 5×5×5 k-mesh, spin-polarised): 8.7 min on 16 vCPUs (Intel Xeon).", "r²SCAN+U single point with Berry-phase polarisation (14 atoms, 6×6×6 k-mesh, spin-polarised): 61 s on 4 vCPUs (Intel Xeon).", "r²SCAN+U single point with Berry-phase polarisation, 16 runs (14 atoms, 6×6×6 k-mesh, spin-polarised): 33 to 82 s each on 16 vCPUs, summing to 15 min.", "HSE06 single point (14 atoms, 75 k-points, spin-polarised): 4.0 min on 16 vCPUs (Intel Xeon).", "HSE06 DFPT permittivity and Born charges with their ground state (14 atoms, 75 k-points, further k-points of its own for the field's response, spin-polarised): 9.9 min on 32 vCPUs (Intel Xeon).", "Together these used 13 vCPU-hours."]}}